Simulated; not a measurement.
{"formula": "Cu2MgSiS4", "space_group": "Pmn2_1", "property": "an insulator's quasiparticle gap, as photoemission measures it", "method": {"name": "G₀W₀, starting from the crystal as relaxed in r²SCAN", "program": "dft", "settings": {"start": "r²SCAN"}, "as_run": ["G₀W₀ from r²SCAN, by the DFT code, on the structure that r²SCAN relaxed in the DFT code, with the screening's full dependence on frequency and without spin–orbit coupling or phonons."], "by_quantity": ["band gap, least direct gap: G₀W₀ from r²SCAN"], "in_general": "One step of many-body perturbation theory corrects a starting functional's band edges for screened exchange and correlation. Excitons, phonons and spin–orbit coupling, which usually lower absorption edges, are left out. Started from r²SCAN it averaged 0.1 eV above 24 simple solids' measured gaps, and started from HSE06 0.3, scattering by 0.2. Those tests extrapolated the basis, where this calculation takes the DFT code's correction for it, and their errors needn't hold where compact d or f levels form a band edge. The DFT code calculates the quasiparticle levels. Our own scripts extrapolate them in k-points, apply the DFT code's correction for the incomplete basis, interpolate the corrections onto the crystal's denser bands, and for heavy atoms may estimate spin–orbit coupling from its effect in r²SCAN."}, "notes": ["G₀W₀ from r²SCAN, by the DFT code, on the structure that r²SCAN relaxed in the DFT code, with the screening's full dependence on frequency and without spin–orbit coupling or phonons."], "caution": "Some of these results are doubtful; see the notes after them.", "structure": {"cell": {"a": 7.543, "b": 6.406, "c": 6.17}, "sites": [["Cu", "4b", 0.2479, 0.1766, 0], ["Mg", "2a", 0, 0.3439, 0.4897], ["Si", "2a", 0, 0.678, 0.9919], ["S", "2a", 0, 0.3587, 0.889], ["S", "2a", 0, 0.6953, 0.3389], ["S", "4b", 0.2284, 0.8379, 0.8691]], "relaxed_in": "r²SCAN", "starting_structure": "a measured one from the Crystallography Open Database"}, "values": {"band_gap_by_G₀W₀_from_r²SCAN_in_eV": 3.22, "least_direct_gap_by_G₀W₀_from_r²SCAN_in_eV": 3.22, "excess_of_the_least_direct_gap_over_the_band_gap_by_G₀W₀_from_r²SCAN_in_eV": 0}, "notes_on_the_results": {"notes": ["Band gap by G₀W₀: 3.22 eV, direct, at Γ.", "In r²SCAN, G₀W₀'s two edge states lie 2.22 eV apart. With bare exact exchange in place of r²SCAN's exchange and correlation they would lie 11.9 eV apart, so screening takes back 8.7 eV. The quasiparticles' weights Z are 0.72 at the top and 0.80 at the bottom.", "Convergence: 16 k-points, with the screening and the empty bands cut off at 100 eV, give an unconverged 2.69 eV between the final edge states. Extrapolating the mesh, from 8 and 16 points, changes that by +0.02 eV. The DFT code's own correction for the incomplete basis, taken from two further runs on that finer mesh, one without it and one with it and with the program's own choice of bands and screening cutoff, changes those states' separation by +0.51 eV. The numerical error is about ±0.25 eV, mostly from the basis. That error's share from the basis isn't measured for this crystal, but is taken as 40% of the correction, and at least 0.25 eV.", "The compact d levels of Cu converge very slowly with the basis in GW, so where they form a band edge, the gap rests on the DFT code's correction for that basis, and may be off by a few tenths of an eV. Spin–orbit coupling changes r²SCAN's gap by under 0.02 eV."], "on_the_method": {"caveats": ["The compact d levels of Cu converge very slowly with the basis in GW, so where they form a band edge, the gap rests on the DFT code's correction for that basis, and may be off by a few tenths of an eV.", "The numerical error is about ±0.25 eV, mostly from the basis. That error's share from the basis isn't measured for this crystal, but is taken as 40% of the correction, and at least 0.25 eV."], "uncertainty_of_the_calculation": {"band gap": "0.25 eV"}}}, "run_times": {"this_calculation": ["G₀W₀@r²SCAN quasiparticle energies with their ground state (16 atoms, 8 k-points, 753 bands, 100 eV screening cutoff): 52 s on 4 vCPUs (AMD EPYC).", "G₀W₀@r²SCAN quasiparticle energies with their ground state (16 atoms, 16 k-points, 753 bands, 100 eV screening cutoff): 39 s on 16 vCPUs (AMD EPYC).", "G₀W₀@r²SCAN quasiparticle energies without the basis correction, with their ground state (16 atoms, 16 k-points, 753 bands, 100 eV screening cutoff): 2.4 min on 4 vCPUs (Intel Xeon).", "G₀W₀@r²SCAN quasiparticle energies with the basis correction, with their ground state (16 atoms, 16 k-points, 470 bands, 101 eV screening cutoff): 2.1 min on 4 vCPUs (Intel Xeon).", "r²SCAN single point with band energies (16 atoms, 36 k-points, bands at 2 k-points): 8 s on 4 vCPUs (AMD EPYC).", "r²SCAN+SOC single point with band energies (16 atoms, 36 k-points, with a search for the band edges over many further k-points): 15 s on 16 vCPUs (AMD EPYC).", "Together these used 36 vCPU-minutes."]}}